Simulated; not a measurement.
{"formula": "Y2NiRhAl", "space_group": "Imm2", "property": "orbital make-up of the electronic states", "method": {"name": "r²SCAN, with Löwdin's projections of the states", "program": "our DFT code", "known_error": "In our tests on 61 crystals, our DFT code and VASP agreed within 0.05 eV on a centre and 1 point on a share nine times in ten, but another choice of orbitals often changes a share by 10 to 60% of itself, and typically moves a centre by 0.1 eV, or by 0.3 for an early metal's d and 0.7 for a metal's p."}, "notes": ["Our DFT code projects the states on free atoms' orbitals, made orthogonal by Löwdin's method, and our own script averages over energy, so counts and shares are approximate.", "A shell's centre is the mean energy of the middle 80% of its filled states, over all its element's atoms, and its marks are the means around their 10% and 90% points. Its count includes its share of the bonds, so a formally empty shell has one too.", "Energies are from the Fermi level, and states are counted down to −12 eV, or −17 for Y 4d and Al 3p. A shell may have gaps between its marks, so its centre is a mean and needn't be a level. Weight in a distant band can pull a mark far out, and the centre too.", "Densities of states are of both spins, and are converged to about 5%, except beside narrow peaks and in dips. Those at the Fermi level are averaged over about 0.1 eV, so beside a steep edge they take in its tail.", "The rest of the states lies in shells that aren't named, such as most elements' outer s, or in no orbital, as between the atoms. Most metals' empty p shells aren't projected on, so their neighbours' counts and shares take in part of that weight.", "The d shell of Y is wide enough to take in part of the neighbours' states, so its weight in the filled states and at the Fermi level can be too high."], "values": {"filled_shells": {"Y 4d": {"electrons_per_atom": 2.0, "centre_eV": -2.29, "lower_mark_eV": -4.7, "upper_mark_eV": -0.3}, "Ni 3d": {"electrons_per_atom": 8.9, "centre_eV": -1.95, "lower_mark_eV": -2.9, "upper_mark_eV": -1.1}, "Rh 4d": {"electrons_per_atom": 8.4, "centre_eV": -2.66, "lower_mark_eV": -3.7, "upper_mark_eV": -1.3}, "Al 3p": {"electrons_per_atom": 2.3, "centre_eV": -2.68, "lower_mark_eV": -4.5, "upper_mark_eV": -0.4}}, "states_at_the_fermi_level_per_eV_per_atom": 0.76, "mean_states_per_eV_per_atom_in_ranges_from_the_fermi_level": {"−1.5 to 0 eV": 0.74, "−0.3 to 0 eV": 0.66, "0 to 0.3 eV": 0.71, "0 to 1.5 eV": 0.79}, "shares_at_the_fermi_level_percent": {"Y 4d": 39, "Al 3p": 22, "Ni 3d": 14, "Rh 4d": 13, "the rest": 12}, "states_at_the_fermi_level_per_eV_per_atom_of_its_element": {"Y 4d": 0.75, "Ni 3d": 0.52, "Rh 4d": 0.48, "Al 3p": 0.85}}, "structure": {"cell": {"a": 4.147, "b": 8.405, "c": 5.562}, "sites": [["Y", "4d", 0, 0.2985, 0], ["Ni", "2a", 0, 0, 0.2515], ["Rh", "2a", 0, 0, 0.7286], ["Al", "2b", 0, 0.5, 0.5045]], "relaxed_in": "r²SCAN", "starting_structure": "a calculated one from the Open Quantum Materials Database"}, "ground_state": {"method": "r²SCAN", "program": "our DFT code", "energy_above_hull_meV_per_atom": 5, "magnetic_order": "none"}, "notes_on_the_results": {"notes": ["Within 1.5 eV of the Fermi level the density of states, per eV and atom and averaged over about 0.1 eV, is highest (1.33) at −1.30 eV. Within 1.5 eV of the Fermi level it is lowest (0.50) at +0.80 eV."]}, "run_times": {"this_property": ["Our DFT code, r²SCAN single point with density of states (5 atoms, 11×11×11 k-mesh, 20×20×20 k-mesh for the density of states): 39 s on 16 vCPUs (AMD EPYC)."]}}